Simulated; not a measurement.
{"formula": "YScPtZn", "space_group": "F-43m", "property": "Bader charges", "method": {"name": "r²SCAN, with Bader's analysis of the density", "program": "our DFT code", "known_error": "In our tests on over 100 crystals, our DFT code's and VASP's mean charges of an element differed by 0.01 e in the median, and by about 0.3 e at most, in perchlorates, where our DFT code's match a calculation with all the electrons."}, "notes": ["A Bader charge is not an oxidation state: in a salt it's usually smaller, and in an alloy it also counts how the atoms share the space.", "Our own script averages the atoms' charges, and gives any maximum of the density on a bond between two like atoms of a non-metal or metalloid to those atoms.", "Electrons between the atoms, as in an electride, count as an atom's unless the density has a maximum there.", "The values leave out spin–orbit coupling."], "values": {"mean_charges_e": {"Y": 1.66, "Sc": 1.57, "Pt": -2.33, "Zn": -0.9}, "mean_basin_volumes_Å3": {"Y": 14.8, "Sc": 11.8, "Pt": 31.4, "Zn": 21.5}}, "structure": {"cell": {"a": 6.825}, "sites": [["Y", "4a", 0, 0, 0], ["Sc", "4b", 0.5, 0.5, 0.5], ["Pt", "4c", 0.25, 0.25, 0.25], ["Zn", "4d", 0.75, 0.75, 0.75]], "relaxed_in": "r²SCAN", "starting_structure": "a calculated one from the Alexandria database"}, "ground_state": {"method": "r²SCAN", "program": "our DFT code", "energy_above_hull_meV_per_atom": 72, "magnetic_order": "none"}, "run_times": {"this_property": ["Our DFT code, r²SCAN single point with Bader charges (4 atoms, 14×14×14 k-mesh): 24 s on 4 vCPUs (Intel Xeon)."]}}